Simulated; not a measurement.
{"formula": "YPdAl", "space_group": "P-62m", "property": "optical response and colour of a metal", "method": {"name": "r²SCAN", "program": "dft", "known_error": "In our tests on 21 metals, its reflectance near 633 nm missed the measured one by 4 percentage points in the median, but by 19 to 28 in copper, TiN and AuAl₂, and in an earlier test by 38 in VN."}, "notes": ["The spectrum is that of independent particles, without local fields or spin–orbit coupling. The free electrons' damping isn't calculated, but taken as 0.1 eV. The transitions between bands are smeared by 0.1 eV, and their lifetimes, which would smooth peaks and dips, are left out.", "A reflectance is a flat surface's at normal incidence, and the colour is that of its mirror reflection in daylight. They and ε are means over polarisations. The film is free-standing and has that mean ε, and the sunlight is AM1.5G. The sphere is far smaller than the wavelength, and a value for a range is a mean over photon energy. The dip is the lowest clear local minimum from 390 to 750 nm, and its place is only rough.", "The lowest plasmon is taken as the first energy at which ε₁ rises through zero with an ε₂ under 2, or under 5 if that zero is sharp. The strongest peak of energy loss can lie far higher. Over 8 eV ε₁ often grazes zero, so the plasmon can be many eV wide, and another zero could have counted. Its energy hasn't been tested against measurement.", "The remaining notes are on the crystal's structure and ground state.", "A real form can lie above another if it is made at high pressure or temperature. DFT can also misrank two forms, as r²SCAN puts rutile above anatase, and hcp Co above bcc."], "caution": "The crystal's structure or ground state is in some doubt; see the notes after the results.", "values": {"unscreened_plasma_energy_of_free_electrons_eV": 3.92, "least_unscreened_plasma_energy_over_polarisations_eV": 3.13, "polarisation_of_plasmon_and_onset": "along c", "lowest_plasmon_eV": 13.72, "interband_onset_eV": null, "reflectance_percent": {"450 nm": 45, "550 nm": 48, "633 nm": 51, "650 nm": 52}, "permittivity_at_633_nm": {"ε1": -2.1, "ε2": 14}, "dip_in_reflectance": {"wavelength_nm": 460, "reflectance_percent": 44}, "interband_ε2": {"0.5 eV": 60, "0.75 eV": 53, "1 eV": 33, "1.25 eV": 22, "1.5 eV": 15, "2 eV": 14, "3 eV": 12, "5 eV": 6.8}, "plasmonic_quality_−ε1/ε2_at_633_nm": 0.14, "colour_CIELAB": {"L*": 75, "a*": 2, "b*": 2, "C*": 3}, "sunlight_absorbed_by_an_opaque_piece_percent": 41, "daylight_through_a_10_nm_film_percent": 33, "width_of_hyperbolic_range_eV": 0.0, "absorption_of_a_small_sphere_in_water_um2_per_um3": {"400 to 700 nm": 19, "700 to 1350 nm": 7.0}, "mean_interband_ε2_from_800_to_2500_nm": 36}, "structure": {"cell": {"a": 7.082, "c": 4.112}, "sites": [["Y", "3f", 0.4155, 0, 0], ["Pd", "1a", 0, 0, 0], ["Pd", "2d", "1/3", "2/3", 0.5], ["Al", "3g", 0.7661, 0, 0.5]], "relaxed_in": "r²SCAN", "starting_structure": "a calculated one from the Materials Project"}, "ground_state": {"method": "r²SCAN", "program": "dft", "energy_above_hull_meV_per_atom": 15, "magnetic_order": "none"}, "notes_on_the_results": {"notes": ["The free electrons' plasma energy is 3.92 eV (3.1 across c and 5.2 along c). The plasmon is given for light polarised along c, where the crystal conducts best. That polarisation's ε₁ first rises through zero at 1.61 eV, but with an ε₂ of 10 that is too damped to count as a plasmon. The lowest zero that is sharp, or has little loss, is the plasmon at 13.72 eV.", "For light polarised along c, the ε₂ of the transitions between bands is already over 1 at 0.3 eV, the lowest energy that is looked at, so no onset is given. A clear window, in which it stays under 1 just above the plasmon, is looked for only where the plasmon lies under 5 eV.", "The absorption of a small sphere of it in water has no strong, clear peak between 0.5 and 5 eV, but rises to 67 μm² per μm³ by 5 eV. The sphere's plasmon needs ε₁ near −3.5 and a small ε₂.", "From 2.80 eV to 3.68 eV, ε₁ is negative for one polarisation and positive for another, and that is the widest of several such stretches. But to count as hyperbolic it has to be larger in size than ε₂ in both, and no such range is 0.05 eV wide. Within that stretch it comes nearest at 3.12 eV, where ε is −3.1 + 11i across c and 2.7 + 10i along c.", "The remaining notes are on the crystal's structure and ground state.", "The crystal lies 15 meV per atom above another structure of this formula, one from the Materials Project in space group Pnma."]}, "run_times": {"this_property": ["r²SCAN single point with independent-particle optics (9 atoms, 396 k-points, 82 empty bands): 28 min on 4 vCPUs (AMD EPYC)."]}}